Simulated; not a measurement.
{"formula": "TlVCl2F", "space_group": "P4/mmm", "property": "refractive index and optical absorption", "method": {"name": "r²SCAN+U by independent particles, moved to HSE06's gap, without excitons, local fields, phonons or spin–orbit coupling", "program": "dft", "known_error": "We have no test on magnets, and in our tests on 54 other crystals with direct gaps over 1.2 eV, it missed the refractive index measured below the gap by 3% on average."}, "notes": ["In a magnet one shift for all transitions is crude, and those within an ion's own shell, which colour many such crystals, are missing. If p, d or f levels of Tl form a band edge, spin–orbit coupling mixes them, which can brighten a weak or forbidden transition, though not one that parity forbids, and can shrink the spread between polarisations.", "Spin–orbit coupling, which is left out, narrows the band gap by an estimated 0.34 eV, and may move the onsets by as much. A solar cell's efficiency could be far from this one.", "HSE06 can hold up moments and open a false gap in a compound that is really a metal, as many with one d electron or a mixed valence are.", "The onsets share the error of HSE06's gap. In our tests on 44 magnetic insulators of 3d metals, HSE06 missed the measured gap, mostly an edge of absorption, by 0.7 eV on average, and was usually too wide.", "The remaining notes are on the crystal's structure and ground state.", "In our tests on five chlorides and bromides, the gap in r²SCAN with a U was up to 1.5 eV too narrow. We have tested no fluoride, whose gap may be several eV too narrow.", "With spin–orbit coupling a gap in r²SCAN+U is usually too narrow, so it needn't be nearer the real one than the gap without.", "r²SCAN+U can choose the wrong magnetic order, or give one to a crystal that really has none."], "structure": {"cell": {"a": 5.088, "c": 4.095}, "sites": [["Tl", "1a", 0, 0, 0], ["V", "1d", 0.5, 0.5, 0.5], ["Cl", "2e", 0, 0.5, 0.5], ["F", "1c", 0.5, 0.5, 0]], "relaxed_in": "r²SCAN+U (U = 1 eV on V)", "starting_structure": "a calculated one from the Alexandria database"}, "values": {"refractive_index_at_long_wavelengths": 1.97, "electronic_permittivity": 3.88, "refractive_index_at_589_nm": 2.02, "refractive_index_at_589_nm_by_polarisation": {"across c": 2.04, "along c": 2.0}, "birefringence_at_long_wavelengths": 0.038, "birefringence_at_589_nm": 0.039, "abbe_number": null, "onset_of_direct_absorption_at_1_per_μm_eV": 3.73, "onset_above_band_gap_eV": 1.28, "onset_of_direct_absorption_at_10_per_μm_eV": 5.38, "direct_absorption_at_589_nm_per_μm": 0, "efficiency_of_an_ideal_solar_cell_0.5_μm_thick_by_direct_absorption_percent": 0.8}, "ground_state": {"method": "r²SCAN+U", "program": "dft", "energy_above_hull_meV_per_atom": 46, "magnetic_order": "antiferromagnetic"}, "notes_on_the_results": {"notes": ["Every transition is moved up by 0.71 eV, which makes the least direct gap 2.46 eV, as in HSE06. That is also its band gap.", "The transition across r²SCAN+U's least direct gap is forbidden or nearly so: its Kane energy 2|p|²/m is under 0.01 eV. The first transition at that point whose mean Kane energy is 1 eV or more lies 1.72 eV higher.", "Direct absorption that is under 1 per μm, but can still matter in a thick piece, begins at the least direct gap of 2.46 eV.", "Some polarisation reaches 1 per μm at 3.56 eV, and at 3.82 eV all of them do, a spread of 0.25 eV. By axis, it is first reached at 3.56 eV across c and 3.72 eV along c. In between, the strongest absorption falls back to 0.82 per μm, at 3.72 eV.", "Up to 9 eV, the mean ε₂, smoothed by 0.1 eV, has peaks of 5.6 at 6.5 eV and 5.7 at 7.5 eV.", "The mean index rises by 0.0402 from 656 to 486 nm, for an Abbe number of 25.5, which doesn't count, since the crystal absorbs at or near those wavelengths.", "Sunlight (AM1.5G) offers 6.8 mA/cm² above the band gap of 2.46 eV, of which a film 500 nm thick on a mirror, with no reflection at its front, absorbs 0.4. With only the radiative loss of a perfect absorber with that gap, a film's efficiency would be 0.8%."]}, "run_times": {"this_property": ["HSE06 single point with band energies (10 atoms, 32 k-points, bands at 1 k-point, spin-polarised): 15 s on 16 vCPUs (Intel Xeon).", "r²SCAN+U single point with independent-particle optics (10 atoms, 192 k-points, 48-point k-mesh for the optics, 98 bands, k·p interpolation between the k-points, spin-polarised): 50 s on 4 vCPUs (Intel Xeon).", "r²SCAN+U single point with independent-particle optics (10 atoms, 192 k-points, 1 k-point for the optics, 27 empty bands, spin-polarised): 17 s on 4 vCPUs (Intel Xeon).", "Together these used 8.5 vCPU-minutes."]}}